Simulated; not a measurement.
{"formula": "Na2SrPbF6", "space_group": "R3", "property": "refractive index and optical absorption", "method": {"name": "r²SCAN with spin–orbit coupling, by independent particles, with the shift that would give HSE06's gap without the coupling, and without excitons, local fields or phonons", "program": "dft", "known_error": "In our tests it missed 15 measured gaps of compounds of Tl, Pb or Bi by 0.4 eV on average, mostly too low, and eight refractive indices were 4% too high."}, "notes": ["Each transition is smeared by 0.1 eV, which limits how well an onset is placed.", "In our tests on five halides of Tl or Pb, HSE06's gap with the coupling was 0.4 to 1.0 eV narrower than the measured one.", "The remaining notes are on the crystal's structure and ground state.", "Without spin–orbit coupling, the gap in r²SCAN of a halide of Tl or Pb is typically about 10% too narrow.", "With spin–orbit coupling a gap in r²SCAN is usually too narrow, so it needn't be nearer the real one than the gap without."], "values": {"refractive_index_at_long_wavelengths": 1.55, "electronic_permittivity": 2.41, "refractive_index_at_589_nm": 1.57, "refractive_index_at_589_nm_by_polarisation": {"across c": 1.58, "along c": 1.57}, "birefringence_at_long_wavelengths": 0.007, "birefringence_at_589_nm": 0.007, "abbe_number": 41, "onset_of_direct_absorption_at_1_per_μm_eV": 5.81, "onset_above_band_gap_eV": 0.03, "onset_of_direct_absorption_at_10_per_μm_eV": 5.91, "direct_absorption_at_589_nm_per_μm": 0, "efficiency_of_an_ideal_solar_cell_0.5_μm_thick_by_direct_absorption_percent": 0.0}, "structure": {"cell": {"a": 6.041, "c": 14.847}, "sites": [["Na", "3a", 0, 0, 0], ["Na", "3a", 0, 0, 0.5004], ["Sr", "3a", 0, 0, 0.2211], ["Pb", "3a", 0, 0, 0.7237], ["F", "9b", 0.0252, 0.7321, 0.6071], ["F", "9b", 0.029, 0.4091, 0.769]], "relaxed_in": "r²SCAN", "starting_structure": "a calculated one from the Alexandria database"}, "ground_state": {"method": "r²SCAN", "program": "dft", "energy_above_hull_meV_per_atom": 58, "magnetic_order": "none"}, "notes_on_the_results": {"notes": ["Every transition is moved up by 0.91 eV, which without the coupling would make the least direct gap 6.18 eV, as in HSE06. The coupling narrows r²SCAN's least direct gap by 0.37 eV, to 4.91 eV, which the shift makes 5.81 eV. It narrows r²SCAN's band gap by 0.37 eV, and the same change turns the 6.16 eV in HSE06 into 5.79 eV.", "All polarisations reach 1 per μm together, at 5.81 eV.", "Up to 13 eV, the mean ε₂, smoothed by 0.1 eV, has peaks of 3.1 at 6.2 eV, 3.0 at 8.1 eV, 1.9 at 9.8 eV and 1.6 at 12.2 eV.", "Without the coupling, by the same functional and shift, absorption would reach 1 per μm at 6.18 eV, which is 0.02 eV above its band gap of 6.16 eV; the spread between polarisations would be 0.34 eV; the index at 589 nm would be 1.56; the Abbe number would be 45.8; a film's efficiency would be 0.0%."]}, "run_times": {"this_property": ["r²SCAN single point (10 atoms, 4×4×4 k-mesh): 8 s on 4 vCPUs (Intel Xeon).", "HSE06 single point with band energies (10 atoms, 3×3×3 k-mesh, bands at 4 k-points): 22 s on 16 vCPUs (Intel Xeon).", "r²SCAN+SOC single point with band energies (10 atoms, 4×4×4 k-mesh, with a search for the band edges over many further k-points): 15 s on 16 vCPUs (Intel Xeon).", "r²SCAN+SOC single point with independent-particle optics (10 atoms, 4×4×4 k-mesh, 16×16×16 k-mesh for the optics, 160 bands): 9.6 min on 16 vCPUs (Intel Xeon).", "r²SCAN single point with independent-particle optics (10 atoms, 4×4×4 k-mesh, 16×16×16 k-mesh for the optics, 80 bands): 64 s on 16 vCPUs (Intel Xeon).", "r²SCAN single point with independent-particle optics (10 atoms, 5×5×5 k-mesh, 80 bands, k·p interpolation between the k-points): 57 s on 4 vCPUs (Intel Xeon).", "Together these used 3.1 vCPU-hours."]}}